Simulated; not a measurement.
{"formula": "ScZrCSe", "space_group": "P-3m1", "property": "orbital make-up of the electronic states", "method": {"name": "r²SCAN, with Löwdin's projections of the states", "program": "our DFT code", "known_error": "In our tests on 61 crystals, our DFT code and VASP agreed within 0.05 eV on a centre and 1 point on a share nine times in ten, but another choice of orbitals often changes a share by 10 to 60% of itself, and typically moves a centre by 0.1 eV, or by 0.3 for an early metal's d and 0.7 for a metal's p."}, "notes": ["Our DFT code projects the states on free atoms' orbitals, made orthogonal by Löwdin's method, and our own script averages over energy, so counts and shares are approximate.", "A shell's centre is the mean energy of the middle 80% of its filled states, over all its element's atoms, and its marks are the means around their 10% and 90% points. Its count includes its share of the bonds, so a formally empty shell has one too.", "Energies are from the Fermi level, and states are counted down to −17 eV. A shell may have gaps between its marks, so its centre is a mean and needn't be a level. Weight in a distant band can pull a mark far out, and the centre too.", "Densities of states are of both spins, and are converged to about 5%, except beside narrow peaks and in dips. Those at the Fermi level are averaged over about 0.1 eV, so beside a steep edge they take in its tail.", "The rest of the states lies in shells that aren't named, such as most elements' outer s, or in no orbital, as between the atoms. Most metals' empty p shells aren't projected on, so their neighbours' counts and shares take in part of that weight.", "The d shell of Sc is wide enough to take in part of the neighbours' states, so its weight in the filled states and at the Fermi level can be too high.", "These states are calculated without spin–orbit coupling, which would split Se 4p."], "structure": {"cell": {"a": 3.491, "c": 12.466}, "sites": [["Sc", "2d", "1/3", "2/3", 0.0956], ["Zr", "2d", "1/3", "2/3", 0.4029], ["C", "1a", 0, 0, 0], ["C", "1b", 0, 0, 0.5], ["Se", "2d", "1/3", "2/3", 0.7501]], "relaxed_in": "r²SCAN", "starting_structure": "a calculated one from the Open Quantum Materials Database"}, "values": {"filled_shells": {"Sc 3d": {"electrons_per_atom": 1.7, "centre_eV": -3.05, "lower_mark_eV": null, "upper_mark_eV": -1.1}, "Zr 4d": {"electrons_per_atom": 2.9, "centre_eV": -3.41, "lower_mark_eV": null, "upper_mark_eV": -0.7}, "C 2p": {"electrons_per_atom": 3.4, "centre_eV": -2.78, "lower_mark_eV": -4.3, "upper_mark_eV": -1.7}, "Se 4p": {"electrons_per_atom": 4.7, "centre_eV": -4.27, "lower_mark_eV": -5.9, "upper_mark_eV": -2.2}}, "states_at_the_fermi_level_per_eV_per_atom": 0.24, "mean_states_per_eV_per_atom_in_ranges_from_the_fermi_level": {"−1.5 to 0 eV": 0.19, "−0.3 to 0 eV": 0.21, "0 to 0.3 eV": 0.36, "0 to 1.5 eV": 0.33}, "shares_at_the_fermi_level_percent": {"Sc 3d": 56, "Zr 4d": 33, "Se 4p": 4, "C 2p": 3, "the rest": 4}, "states_at_the_fermi_level_per_eV_per_atom_of_its_element": {"Sc 3d": 0.54, "Zr 4d": 0.32, "C 2p": 0.029, "Se 4p": 0.036}}, "ground_state": {"method": "r²SCAN", "program": "our DFT code", "energy_above_hull_meV_per_atom": 37, "magnetic_order": "none"}, "notes_on_the_results": {"notes": ["Part of Sc 3d lies far down, among the s bands, which pull its lower mark down to −8.6 eV, so that isn't given as a value.", "Part of Zr 4d lies far down, among the s bands, which pull its lower mark down to −8.9 eV, so that isn't given as a value.", "Within 1.5 eV of the Fermi level the density of states, per eV and atom and averaged over about 0.1 eV, is highest (0.50) at the upper end of that range. Within 1.5 eV of the Fermi level it is lowest (0.16) at −0.85 eV."]}, "run_times": {"this_property": ["Our DFT code, r²SCAN single point with density of states (8 atoms, 432 k-points, 2,904-point k-mesh for the density of states): 10 s on 16 vCPUs (AMD EPYC)."]}}